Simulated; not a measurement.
{"formula": "LaMgSn", "space_group": "P6_3/mmc", "property": "optical response and colour of a metal", "method": {"name": "r²SCAN", "program": "dft", "known_error": "In our tests on 21 metals, its reflectance near 633 nm missed the measured one by 4 percentage points in the median, but by 19 to 28 in copper, TiN and AuAl₂, and in an earlier test by 38 in VN."}, "notes": ["The spectrum is that of independent particles, without local fields or spin–orbit coupling. The free electrons' damping isn't calculated, but taken as 0.1 eV. The transitions between bands are smeared by 0.1 eV, and their lifetimes, which would smooth peaks and dips, are left out.", "A reflectance is a flat surface's at normal incidence, and the colour is that of its mirror reflection in daylight. They and ε are means over polarisations. The film is free-standing and has that mean ε, and the sunlight is AM1.5G. The sphere is far smaller than the wavelength, and a value for a range is a mean over photon energy. The dip is the lowest clear local minimum from 390 to 750 nm, and its place is only rough.", "r²SCAN misplaces the f levels of La, so the transitions from or to them are unreliable.", "The lowest plasmon is taken as the first energy at which ε₁ rises through zero with an ε₂ under 2, or under 5 if that zero is sharp. The strongest peak of energy loss can lie far higher. Over 8 eV ε₁ often grazes zero, so the plasmon can be many eV wide, and another zero could have counted. Its energy hasn't been tested against measurement."], "values": {"unscreened_plasma_energy_of_free_electrons_eV": 1.8, "least_unscreened_plasma_energy_over_polarisations_eV": 1.42, "polarisation_of_plasmon_and_onset": "across c", "lowest_plasmon_eV": 12.16, "interband_onset_eV": 0.47, "reflectance_percent": {"450 nm": 46, "550 nm": 47, "633 nm": 52, "650 nm": 52}, "permittivity_at_633_nm": {"ε1": 3.9, "ε2": 21}, "dip_in_reflectance": {"wavelength_nm": 480, "reflectance_percent": 45}, "interband_ε2": {"0.5 eV": 2.8, "0.75 eV": 20, "1 eV": 22, "1.25 eV": 25, "1.5 eV": 24, "2 eV": 20, "3 eV": 16, "5 eV": 8.1}, "colour_CIELAB": {"L*": 75, "a*": 3, "b*": 3, "C*": 4}, "sunlight_absorbed_by_an_opaque_piece_percent": 50, "daylight_through_a_10_nm_film_percent": 27, "width_of_hyperbolic_range_eV": 0.0, "absorption_of_a_small_sphere_in_water_um2_per_um3": {"400 to 700 nm": 14, "700 to 1350 nm": 4.0}, "mean_interband_ε2_from_800_to_2500_nm": 20}, "structure": {"cell": {"a": 4.833, "c": 17.053}, "sites": [["La", "2a", 0, 0, 0], ["La", "2b", 0, 0, 0.25], ["Mg", "4f", "1/3", "2/3", 0.1461], ["Sn", "4f", "1/3", "2/3", 0.6142]], "relaxed_in": "r²SCAN", "starting_structure": "a calculated one from the Alexandria database"}, "ground_state": {"method": "r²SCAN", "program": "dft", "energy_above_hull_meV_per_atom": 19, "magnetic_order": "none"}, "notes_on_the_results": {"notes": ["The free electrons' plasma energy is 1.80 eV (2.0 across c and 1.4 along c). The plasmon is given for light polarised across c, where the crystal conducts best. That polarisation's ε₁ first rises through zero at 0.35 eV, but with an ε₂ of 8.7 that is too damped to count as a plasmon. The lowest zero that is sharp, or has little loss, is the plasmon at 12.16 eV.", "Up to 8 eV, the mean ε₂ of the transitions between bands has a local peak of 25 at 1.3 eV. For light polarised across c, the ε₂ of the transitions between bands first reaches 1 at 0.47 eV. A clear window, in which it stays under 1 just above the plasmon, is looked for only where the plasmon lies under 5 eV.", "The absorption of a small sphere of it in water has no strong, clear peak between 0.5 and 5 eV, but rises to 61 μm² per μm³ by 5 eV. The sphere's plasmon needs ε₁ near −3.5 and a small ε₂.", "From 3.11 eV to 3.64 eV, ε₁ is negative for one polarisation and positive for another, and that is the widest of several such stretches. But to count as hyperbolic it has to be larger in size than ε₂ in both, and no such range is 0.05 eV wide. Within that stretch it comes nearest at 3.33 eV, where ε is −2.2 + 14i across c and 1.7 + 10i along c.", "The remaining notes are on the crystal's structure and ground state.", "The crystal lies 19 meV per atom above another structure of this formula, one built by analogy with a form of PrMgSn, in space group I4/mmm."]}, "run_times": {"this_property": ["r²SCAN single point with independent-particle optics (12 atoms, 243 k-points, 213 bands, k·p interpolation between the k-points): 2.2 min on 4 vCPUs (Intel Xeon)."]}}